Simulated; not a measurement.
{"formula": "Ni(NO3)2", "space_group": "Pmn2_1", "property": "effective masses", "method": {"name": "r²SCAN+U without spin–orbit coupling or phonons, as the bare bands' conductivity masses, averaged over each edge's carriers at 300 K", "program": "The DFT code and BoltzTraP2 26.3.1"}, "notes": ["A carrier's mass is the harmonic mean over directions.", "The distance to the next band is the least at one k-point, among the states within 0.1 eV of the edge.", "The moments are held in their order, which a real crystal may have lost at 300 K. Another order, even of nearly the same energy, can halve or double a heavy mass.", "Values are capped at 50 mₑ. A heavier mass is only rough, and the interpolation's noise can make it far too light.", "These masses can depend strongly on the U, and with the same U two codes differed by a quarter in one of our tests. Real carriers in such a crystal may hop as small polarons, which are left out.", "The remaining notes are on the crystal's structure and ground state.", "In our tests on oxides of divalent Mn or Ni, the gap in r²SCAN with a U was mostly too narrow, by up to 1.8 eV.", "r²SCAN+U can choose the wrong magnetic order, or give one to a crystal that really has none."], "caution": "Some of these results are doubtful; see the notes after them.", "structure": {"cell": {"a": 11.505, "b": 4.616, "c": 8.733}, "sites": [["Ni", "4b", 0.2491, 0.2506, 0], ["N", "2a", 0, 0.2454, 0.0266], ["N", "2a", 0, 0.7136, 0.4758], ["N", "4b", 0.2165, 0.7253, 0.8206], ["O", "2a", 0, 0.095, 0.9122], ["O", "2a", 0, 0.5576, 0.5882], ["O", "4b", 0.0931, 0.3307, 0.0907], ["O", "4b", 0.0928, 0.8003, 0.412], ["O", "4b", 0.2093, 0.9004, 0.7132], ["O", "4b", 0.2121, 0.4587, 0.7967], ["O", "4b", 0.229, 0.8129, 0.9562]], "relaxed_in": "r²SCAN+U (U = 2.4 eV on Ni)", "starting_structure": "a calculated one from the Open Quantum Materials Database"}, "values": {"electron_mass_mₑ": 16, "electron_masses_by_direction_mₑ": {"along c": 9.3, "along b": 22, "along a": 32}, "electron_density_of_states_mass_mₑ": 7.7, "effective_density_of_conduction_states_at_300_K_per_cm3": 5.4e+20, "distance_to_the_next_conduction_band_of_its_spin_eV": 0.0, "hole_mass_mₑ": 4.2, "hole_masses_by_direction_mₑ": {"along a": 1.5, "along c": 21, "along b": "over 50"}, "hole_density_of_states_mass_mₑ": 11, "effective_density_of_valence_states_at_300_K_per_cm3": 8.8e+20, "distance_to_the_next_valence_band_of_its_spin_eV": 0.0}, "ground_state": {"method": "r²SCAN+U", "program": "dft", "energy_above_hull_meV_per_atom": 26, "magnetic_order": "antiferromagnetic"}, "notes_on_the_results": {"notes": ["Holes: 1.50 mₑ along a, 20.6 along c and 830 along b, with a harmonic mean of 4.18. Their density-of-states mass, with all bands and valleys, is 10.7 mₑ. Two bands of one spin meet at the edge, to within 5 meV.", "The magnetic cell is twice as large as the crystal's primitive cell. That folds the bands, so the next band can be the same one, brought from another wavevector.", "The remaining notes are on the crystal's structure and ground state.", "The crystal's relaxation moved far from the starting structure.", "The crystal lies 26 meV per atom above another structure of this formula, one from the Materials Project in space group Pa-3."], "on_the_method": {"known_error": "We have no test on magnets or on bands as narrow as its electrons' and holes', whose masses depend strongly on the functional and the U, and whose real carriers often hop as small polarons."}}, "run_times": {"this_property": ["r²SCAN+U single point with band energies, 9 runs (72 atoms, 48 k-points, spin-polarised): from 47 s (bands at 1 k-point) to 6.0 min (bands at 160 k-points) on 16 vCPUs (AMD EPYC), summing to 39 min.", "BoltzTraP2, band interpolation and Boltzmann transport (72 atoms, 40 bands, 360 irreducible k-points): 7 s on 4 vCPUs (AMD EPYC).", "Together these used 10 vCPU-hours."]}}